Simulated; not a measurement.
{"formula": "Pd4Cu4Ag", "space_group": "P-1", "property": "electric field gradients and quadrupole couplings", "method": {"name": "r²SCAN", "program": "our DFT code", "known_error": "In our tests on 74 crystals, 83 quadrupole couplings of various elements lay typically 10% from the measured ones, and within 25% four times in five, though small ones can be far off."}, "notes": ["The gradients are for atoms at rest. Vzz is the tensor's principal value of largest size. A coupling is the size of eQVzz/h, for the isotope's tabulated quadrupole moment Q (Stone, IAEA, INDC(NDS)-0833, 2021). A site's number counts its element's sites in the structure's order."], "caution": "Some of these results are doubtful; see the notes after them.", "values": {"sites": {"Pd1": {"Vzz_1e21_V_per_m2": -2.06, "asymmetry": 0.35, "isotope": "105Pd", "quadrupole_coupling_size_MHz": 32.9, "highest_NQR_line_MHz": 9.65}, "Pd2": {"Vzz_1e21_V_per_m2": -1.37, "asymmetry": 0.51, "isotope": "105Pd", "quadrupole_coupling_size_MHz": 21.9, "highest_NQR_line_MHz": 6.26}, "Cu1": {"Vzz_1e21_V_per_m2": -0.65, "asymmetry": 0.66, "Vzz_axis": "along b", "isotope": "63Cu", "quadrupole_coupling_size_MHz": 3.44, "highest_NQR_line_MHz": 1.84}, "Cu2": {"Vzz_1e21_V_per_m2": -0.58, "asymmetry": 0.34, "Vzz_axis": "at 28° to its shortest bond (to Cu)", "isotope": "63Cu", "quadrupole_coupling_size_MHz": 3.11, "highest_NQR_line_MHz": 1.58}, "Ag": {"Vzz_1e21_V_per_m2": 3.73, "asymmetry": 0.34}}}, "structure": {"cell": {"a": 4.608, "b": 4.639, "c": 6.122, "alpha": 74.31, "beta": 81.57, "gamma": 81.22}, "sites": [["Pd", "2i", 0.1081, 0.5695, 0.7686], ["Pd", "2i", 0.3432, 0.6862, 0.3271], ["Cu", "2i", 0.227, 0.1162, 0.5459], ["Cu", "2i", 0.4442, 0.2355, 0.1143], ["Ag", "1a", 0, 0, 0]], "relaxed_in": "r²SCAN", "starting_structure": "a calculated one from the Alexandria database"}, "ground_state": {"method": "r²SCAN", "program": "our DFT code", "energy_above_hull_meV_per_atom": 47, "magnetic_order": "none"}, "notes_on_the_results": {"notes": ["At Cu1, a coarser mesh of k-points changes the gradient by 6%.", "At Cu2, a coarser mesh of k-points changes the gradient by 6%.", "By Löwdin's projections, Cu1's d orbitals hold 9.79 electrons, and dxy + dx²−y² − (dxz + dyz)/2 − dz² is +0.01, with z along the axis of Vzz; Cu2's d orbitals hold 9.80 electrons, and dxy + dx²−y² − (dxz + dyz)/2 − dz² is 0.00, with z along the axis of Vzz. These counts move charge from anions to cations, so they compare only between sites with like neighbours, and to about 0.03 electron. A positive imbalance makes Vzz more positive, but uneven p orbitals, which aren't counted, often outweigh it.", "The gradient at Pd1 and Pd2 is what is left of large parts that cancel. In our repeats of gradients over 0.3 × 10²¹ V/m² that passed our other checks, our DFT code's and VASP's sizes differed by over a quarter at 3 of 36 sites of Pd and 12 of 55 of Pt.", "At Pd1, Pd2 and Ag, a coarser mesh of k-points may change the gradient by up to a quarter, or by 0.04 × 10²¹ V/m² where it is small."]}, "run_times": {"this_property": ["Our DFT code, r²SCAN single point with electric field gradients, 2 runs (9 atoms): 65 s (1,680 k-points) and 2.1 min (3,528 k-points) on 16 vCPUs (AMD EPYC).", "Our DFT code, r²SCAN single point (9 atoms, 768 k-points): 44 s on 16 vCPUs (AMD EPYC).", "Together these used 62 vCPU-minutes."]}}